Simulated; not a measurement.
{"formula": "Tl2InPaTe4", "space_group": "P2/m", "property": "electric field gradients and quadrupole couplings", "method": {"name": "r²SCAN+rVV10", "program": "dft", "known_error": "In our tests on 74 crystals, none a known magnet or with a U, 83 quadrupole couplings lay typically 10% from the measured ones, but small ones can be far off, and in four salts with nearly degenerate d orbitals Fe's Mössbauer splittings were mostly 1.6 to 3 times too large."}, "notes": ["The gradients are for atoms at rest. Vzz is the tensor's principal value of largest size. A coupling is the size of eQVzz/h, for the isotope's tabulated quadrupole moment Q (Stone, IAEA, INDC(NDS)-0833, 2021). A site's number counts its element's sites in the structure's order.", "Spin–orbit coupling is left out, which can move the gradients at and beside Tl, In, Pa and Te. In our tests it moved some heavy elements' by next to nothing, and Bi's in Bi₂Se₃ by over half.", "We haven't compared a gradient at Tl1 and Tl2 with measurement, so the known error doesn't cover it.", "The gradients are those of the magnetic state, whose order, uneven filling of the orbitals or slight distortion can give a site a gradient or an asymmetry that the structure's symmetry forbids. Where it makes a site's atoms differ, the largest is given. An NQR line leaves out the hyperfine field of that order, which would split it.", "The remaining notes are on the crystal's structure and ground state.", "Few compounds of Pa have been made, so a missing competing phase is likelier than usual.", "A partly filled 5f shell has several states in r²SCAN, and a calculation can end in one that is up to 0.1 eV per atom above the lowest, with another gap and another ranking of the magnetic orders. In our tests, r²SCAN's volumes for metals with moments on uranium, plutonium or americium ran from 6% too small to 15% too large.", "The ground state's moments on protactinium are the spins alone, without the orbital moments that spin–orbit coupling brings. The real moments on protactinium, and their order, may be quite different, and in many such metals they vanish.", "DFT can miss strong correlation in the 5f bands of protactinium, so the real states at the Fermi level may be quite different.", "r²SCAN+rVV10 can give a metal moments that are too large, or that the real one lacks, and can choose the wrong order."], "caution": "Some of these results are doubtful; see the notes after them.", "values": {"sites": {"Tl1": {"Vzz_1e21_V_per_m2": -2.62, "asymmetry": 0.47}, "Tl2": {"Vzz_1e21_V_per_m2": -5.28, "asymmetry": 0.12}, "In": {"Vzz_1e21_V_per_m2": 4.64, "asymmetry": 0.07, "Vzz_axis": "towards a neighbouring Te", "isotope": "115In", "quadrupole_coupling_size_MHz": 86.7, "highest_NQR_line_MHz": 14.4}, "Pa": {"Vzz_1e21_V_per_m2": null}, "Te1": {"Vzz_1e21_V_per_m2": 16.6, "asymmetry": 0.92}, "Te2": {"Vzz_1e21_V_per_m2": 9.5, "asymmetry": 0.4}}}, "structure": {"cell": {"a": 7.972, "b": 4.304, "c": 8.344, "beta": 106.86}, "sites": [["Tl", "1a", 0, 0, 0], ["Tl", "1e", 0.5, 0.5, 0], ["In", "1f", 0, 0.5, 0.5], ["Pa", "1g", 0.5, 0, 0.5], ["Te", "2m", 0.2474, 0, 0.7144], ["Te", "2n", 0.2675, 0.5, 0.2805]], "relaxed_in": "r²SCAN+rVV10", "starting_structure": "a calculated one from the Alexandria database"}, "ground_state": {"method": "r²SCAN+rVV10", "program": "dft", "energy_above_hull_meV_per_atom": 49, "magnetic_order": "antiferromagnetic", "kind_of_order_is_decided_in_this_method": false}, "notes_on_the_results": {"notes": ["In 10²¹ V/m², Vzz comes out as +11.5 (asymmetry 0.45) at Pa. That isn't given as a value, since the f shell may be partly filled, and this calculation can't be relied on for which of its orbitals are filled.", "By Löwdin's projections, In's p orbital along the axis of Vzz holds 0.47 electrons, and the two across it 0.51 each on average. These counts move charge from anions to cations, so they compare only between sites with like neighbours, and to about 0.03 electron. In our tests an imbalance of under 0.2 electron followed the gradient poorly.", "At Tl1, Tl2, Te1 and Te2, a coarser mesh of k-points may change the gradient by up to a quarter, or by 0.04 × 10²¹ V/m² where it is small.", "Where the asymmetry is near 1, Vzz's sign and axis say little.", "The remaining notes are on the crystal's structure and ground state.", "The magnetic order is undecided, since the lowest states are too close to rank with confidence."]}, "run_times": {"this_property": ["r²SCAN+rVV10 single point with electric field gradients, 2 runs (16 atoms, spin-polarised): 2.2 min (168 k-points) and 5.1 min (364 k-points) on 16 vCPUs (Intel Xeon).", "r²SCAN+rVV10 single point (16 atoms, 168 k-points, spin-polarised): 2.8 min on 16 vCPUs (Intel Xeon).", "Together these used 2.7 vCPU-hours."]}}